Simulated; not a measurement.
{"formula": "KH3Se2O8", "space_group": "P2_1/c", "property": "point defect", "of": {"defect": "Ba on K's site"}, "method": {"name": "r²SCAN supercell at one k-point, searched from several starting structures in PBEsol, relaxed in VASP, given its energies by single points in our DFT code, corrected for its size, and set against HSE06's band edges", "program": "VASP 6.6.1 for the supercells' structures, with our DFT code for their energies, our DFT code for the band edges and the permittivity, and pydefect 0.10.1 for the correction", "known_error": "Twenty donors' levels were 0.15 eV from measured ones on average, but the seven deeper than 0.1 eV were 0.4 off and the worst 1.4; formation energies were 0.5 eV off for Schottky and Frenkel pairs, nearly all in halides, and a like calculation of neutral oxygen vacancies was 0.8 eV off. All those tests but the oxygen vacancies' had VASP's energies for the supercells, and not our DFT code's. The cells weren't relaxed again in our DFT code, which would usually change the energies only slightly."}, "notes": ["Charges from +1 to −1 were calculated, in a supercell of 112 atoms whose images lie 9.4 Å apart. There, at one mean-value k-point, away from Γ, VASP relaxed twelve defect structures with PBEsol, and then, with r²SCAN, the best at each charge that the defect held. A relaxation stops, often at its first step in the second functional, once it is predicted to gain under 4 meV more in the first or 8 meV in the second, and that gain is counted. One that runs out of steps may have up to 50 meV left. The size correction (after Kumagai and Oba) uses a static permittivity of 4.6 to 5.8 by axis.", "This Ba has its usual valence at a charge of +1, so at −1 the last electrons may be trapped on the host's atoms beside it. Only the nearest neighbours are listed, so longer bonds may be left out. HSE06 often makes so wide a gap too narrow, by a few tenths of an eV or, in the widest, by over 2 eV, so levels may lie further from one edge or both than is given, and one just inside the true gap may be missed. The edges' error also passes into the formation energies of charged states, and of those with a shallow or localised carrier.", "The remaining notes are on the crystal's structure and ground state.", "The gap in r²SCAN is typically 20 to 30% too narrow, by our tests."], "caution": "Some of these results are doubtful; see the notes after them.", "structure": {"cell": {"a": 7.87, "b": 11.998, "c": 8.688, "beta": 111.07}, "sites": [["K", "4e", 0.1343, 0.2473, 0.0471], ["H", "4e", 0.2288, 0.5744, 0.4996], ["H", "4e", 0.2602, 0.6254, 0.8465], ["H", "4e", 0.3504, 0.571, 0.2029], ["Se", "4e", 0.0564, 0.4996, 0.2549], ["Se", "4e", 0.4315, 0.7163, 0.0763], ["O", "4e", 0.0485, 0.62, 0.7645], ["O", "4e", 0.0697, 0.1095, 0.278], ["O", "4e", 0.192, 0.0041, 0.649], ["O", "4e", 0.1933, 0.4964, 0.4625], ["O", "4e", 0.2497, 0.7098, 0.5442], ["O", "4e", 0.3782, 0.2206, 0.8802], ["O", "4e", 0.3975, 0.6345, 0.9066], ["O", "4e", 0.46, 0.626, 0.2347]], "relaxed_in": "r²SCAN", "starting_structure": "a measured one from the Crystallography Open Database"}, "values": {"host_band_gap_eV": 5.83, "stable_charges": [1], "further_charges_may_be_stable": true, "transition_levels": [], "formation_energy_with_fermi_level_at_valence_band_top_eV": {"+1": -2.04}, "formation_energy_with_fermi_level_in_mid_gap_eV": 0.87, "growth_for_these_energies": {"chemical_potentials_from_elements_at_0_K_eV": {"Ba": -9.13, "K": -4.63}, "in_equilibrium_with": ["solid SeO₂ from the Materials Project", "solid (H₃O)HSeO₄ from the Materials Project", "solid KHSeO₄ from the Materials Project", "solid BaSeO₄ from the Materials Project"]}}, "ground_state": {"method": "r²SCAN", "program": "our DFT code", "energy_above_hull_meV_per_atom": 2, "magnetic_order": "none"}, "notes_on_the_results": {"notes": ["Aligned by the mean electrostatic potential, HSE06's valence-band top lies 0.84 eV below r²SCAN's, and its conduction-band bottom 0.51 eV above r²SCAN's, whose gap is 4.48 eV with the supercell's settings. Unless it is said below, a deep level stays put while those edges move, so its depth changes by that edge's shift.", "The formation energies and levels are from single points in our DFT code with r²SCAN, at the same k-point, on the structures that VASP relaxed: the perfect cell's and the defect's at charges of +1, 0 and −1. The elements' energies are our DFT code's too, as the chemical potentials are. The structures, the spins and the orbitals that decide which states count are VASP's. So are r²SCAN's own gap and band edges above.", "At a charge of +1, it has 9 O at 2.74 to 3.06 Å, where K had 9 O at 2.78 to 3.10 Å. At a charge of −1, it has 10 O at 2.76 to 3.19 Å and 1 H at 3.28 Å, where K had 9 O at 2.78 to 3.10 Å and 1 H at 3.44 Å, and one O atom has moved 1.6 Å off its site.", "By these energies the crystal can't form from H₂ and O₂ at 1000 K and 1 bar (−0.71 eV for H and −1.10 eV for O), so the growth that needs the least of those gases is taken, whether or not it is the best.", "At a charge of −1, but for the move of the conduction-band bottom to HSE06's, electrons are bound hardly more deeply than in the perfect crystal, if at all, and may lie on the host. So that charge isn't counted. Whether a charge more negative than +1 is stable isn't known, since that turns on an energy that this method can't give.", "These numbers aren't settled, and are only for information. With the Fermi level at the valence-band top, the formation energy came out at 1.78 eV at a charge of 0 and 4.53 eV at −1. Counted from the valence-band top, the runs put the level (+1/−1) at 3.29 eV.", "With the Fermi level less than 2.04 eV above the valence-band top its energy is below zero, so it would form until it had pushed the Fermi level back."]}, "run_times": {"this_property": ["Our DFT code, r²SCAN single point (56 atoms, 12 k-points): 16 s on 16 vCPUs (Intel Xeon).", "Our DFT code, HSE06 single point with band energies (56 atoms, 8 k-points, bands at 1 k-point): 4.1 min on 32 vCPUs (Intel Xeon).", "Our DFT code, r²SCAN single point with band energies (56 atoms, 24 k-points, bands at 4 k-points): 23 s on 16 vCPUs (Intel Xeon).", "Our DFT code, r²SCAN DFPT Γ-point phonons, permittivity and Born charges with their ground state (56 atoms, 12 k-points, further k-points of its own for the field's response): 4.4 min on 16 vCPUs (Intel Xeon).", "pydefect, finite-size charge corrections, 16 runs: 2 to 5 s each on 4 vCPUs, summing to 37 s.", "Our DFT code, r²SCAN single point, 4 runs (112 atoms, 1 k-point): from 33 s (charged cell) to 84 s (spin-polarised) on 4 vCPUs (Intel Xeon), summing to 3.6 min.", "Its runs, timed or not, include those on the perfect crystal, and any on an element, but not those behind its hull of competing phases."]}}